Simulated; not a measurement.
{"formula": "BiSbS3", "space_group": "Pnma", "property": "surface energy and band edges", "of": {"face": "(1 0 0)", "termination": "S, with Sb at 0.62 Å beneath it as cut"}, "method": {"name": "r²SCAN+rVV10 on a slab, with HSE06 for the band edges that are marked so", "program": "dft", "known_error": "In our tests on ten faces, ionisation energies were on average 0.4 eV off in HSE06 and 0.8 in r²SCAN, and up to 1.1 and 1.7 too low (MgO), and seven faces' affinities 0.3 and 0.4 eV off on average, and up to 0.9 and 1.2; the surface energy is untested."}, "notes": ["Layers, chains or molecules can stay where the learned potential left them, with forces under the limit, so the outer atoms' moves are unsure.", "The cut breaks only long contacts, 4.6 Bi–S (3.42 Å) per nm², for the two new faces together.", "The slab is bare and stoichiometric. A learned potential (PET-OMat) chose its cut and starting positions, from which r²SCAN+rVV10 relaxed it, with its middle held. A reconstruction may have been missed.", "The remaining notes are on the crystal's structure and ground state.", "Without spin–orbit coupling, the gap in r²SCAN+rVV10 of a compound of Pb, Bi or Po can be far wider than the real one, as it is in PbTe and Bi₂Te₃.", "With spin–orbit coupling a gap in r²SCAN+rVV10 is usually too narrow, so it needn't be nearer the real one than the gap without."], "values": {"surface_energy_J_per_m2": 0.26, "ionisation_energy_eV": 5.73, "electron_affinity_eV": 4.4, "ionisation_energy_hse06_eV": 5.97, "electron_affinity_hse06_eV": 4.26, "gap_at_face_eV": 1.34, "tensile_surface_stress_averaged_over_directions_N_per_m": 0.2, "outer_atoms_move_out_from_slab_middle_A": {"S": 0.09}}, "structure": {"cell": {"a": 11.317, "b": 3.932, "c": 11.14}, "sites": [["Bi", "4c", 0.0083, 0.25, 0.1695], ["Sb", "4c", 0.3481, 0.25, 0.9595], ["S", "4c", 0.0501, 0.25, 0.624], ["S", "4c", 0.2069, 0.25, 0.3097], ["S", "4c", 0.3775, 0.25, 0.56]], "relaxed_in": "r²SCAN+rVV10", "starting_structure": "a calculated one from the Materials Project", "slab": {"atoms": 40, "thickness_A": 22.6, "surface_cell": {"a": 3.93, "b": 11.14, "gamma": 90.0}}}, "ground_state": {"method": "r²SCAN+rVV10", "program": "dft", "energy_above_hull_meV_per_atom": 2, "magnetic_order": "none"}, "notes_on_the_results": {"notes": ["The values leave out spin–orbit coupling, which takes the crystal's gap from 1.34 to 1.04 eV, and can move both band edges."]}, "run_times": {"this_property": ["The learned potential PET-OMat, first guess at the structure, which DFT may not use (20 atoms): 7 s on 4 vCPUs (Intel Xeon).", "The learned potential PET-OMat, screening and relaxations of candidate slabs, 4 runs: from 2.3 min (at most 128 atoms, 1 face) to 7.0 min (at most 128 atoms, 13 faces) on 16 vCPUs (AMD EPYC), summing to 15 min.", "r²SCAN+rVV10 relaxation in a fixed cell (20 atoms, 10 k-points, cell with vacuum, 6 steps): 66 s on 4 vCPUs (Intel Xeon 6975P-C).", "r²SCAN+rVV10 relaxation in a fixed cell (60 atoms, 5 k-points, cell with vacuum, 6 steps): 4 s on one H100 GPU.", "r²SCAN+rVV10 single point, 3 runs (20 atoms): from 11 s (36 k-points) to 55 s (12 k-points, cell with vacuum) on 4 vCPUs (Intel Xeon), summing to 79 s.", "r²SCAN+rVV10 single point (60 atoms, 6 k-points, cell with vacuum): 3 s on one H100 GPU.", "r²SCAN+rVV10 relaxation in a fixed cell, 4 runs (cell with vacuum): from 38 s (40 atoms, 10 k-points, 7 steps) to 78 s (40 atoms, 10 k-points, 14 steps) on 16 vCPUs (AMD EPYC), summing to 3.7 min.", "r²SCAN+rVV10 single point, 6 runs (cell with vacuum): from 14 s (40 atoms, 4 k-points) to 43 s (80 atoms, 6 k-points) on 16 vCPUs, summing to 2.9 min.", "r²SCAN+rVV10 single point, 2 runs (20 atoms): 22 s (8 k-points, cell with vacuum) and 24 s (48 k-points) on 4 vCPUs (AMD EPYC).", "r²SCAN+rVV10 single point with band energies, 3 runs (cell with vacuum): from 55 s (40 atoms, 12 k-points, bands at 21 k-points) to 91 s (80 atoms, 6 k-points, bands at 15 k-points) on 16 vCPUs, summing to 3.7 min.", "r²SCAN+rVV10 single point with band energies, 2 runs (20 atoms, bands at 1 k-point): 21 s (24 k-points) and 23 s (32 k-points) on 4 vCPUs (AMD EPYC).", "HSE06 single point with band energies (20 atoms, 32 k-points, bands at 3 k-points): 53 s on 32 vCPUs (Intel Xeon).", "HSE06 single point, 3 runs (cell with vacuum): from 40 s (20 atoms, 8 k-points) to 3.6 min (60 atoms, 4 k-points) on 16 vCPUs (AMD EPYC), summing to 5.5 min.", "Together these used 9.1 vCPU-hours and 8 s of an H100.", "These runs were for 3 cuts of its faces together."]}}